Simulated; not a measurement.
{"formula": "Cs2Hg3Br8", "space_group": "C2/m", "property": "spin–orbit splittings at the band edges", "method": {"name": "r²SCAN with spin–orbit coupling", "program": "dft", "known_error": "In our tests on 11 semiconductors with no atom heavier than tellurium, r²SCAN's split-off energies were typically 5% under the measured ones (in Carrier and Wei, arXiv:cond-mat/0403409), while its gaps are usually too narrow, and its spin splittings have had only one test against measurement (Sakano et al., arXiv:1205.3005)."}, "notes": ["The bands, and so the gap, were made self-consistent with spin–orbit coupling, with no atom moved.", "The crystal has an inversion, which with time reversal keeps every level twofold, so no band's spins are split.", "Coordinates of k are in the reciprocal axes of the conventional cell.", "The remaining notes are on the crystal's structure and ground state.", "The gap of a halide in r²SCAN+rVV10 is typically 25 to 35% too narrow, by our tests."], "caution": "The crystal's structure or ground state is in some doubt; see the notes after the results.", "values": {"r²SCAN_gap_without_the_coupling_eV": 2.91, "r²SCAN_gap_with_the_coupling_eV": 2.85, "valence_top_at": "near k = (0.04, 0.42, −0.15)", "conduction_bottom_at": "Γ", "valence_spin_splitting_meV": 0, "valence_spin_splitting_coefficient_α_eV_Å": 0, "conduction_spin_splitting_meV": 0, "conduction_spin_splitting_coefficient_α_eV_Å": 0}, "structure": {"cell": {"a": 16.16, "b": 10.952, "c": 6.028, "beta": 108.43}, "sites": [["Cs", "4i", 0.2672, 0, 0.9946], ["Hg", "2a", 0, 0, 0], ["Hg", "4h", 0, 0.3138, 0.5], ["Br", "4i", 0.1184, 0, 0.3788], ["Br", "4i", 0.4006, 0, 0.6124], ["Br", "8j", 0.1005, 0.2316, 0.8856]], "relaxed_in": "r²SCAN+rVV10", "starting_structure": "a calculated one from the Alexandria database"}, "ground_state": {"method": "r²SCAN+rVV10", "program": "dft", "energy_above_hull_meV_per_atom": 43, "magnetic_order": "none"}, "notes_on_the_results": {"notes": ["Without the coupling, neither edge is a threefold level that lies clear of the other bands, so no split-off energy is given.", "The remaining notes are on the crystal's structure and ground state.", "The crystal's relaxation moved far from the starting structure.", "Another structure of this formula, one built by analogy with a form of Cs₂Hg₃I₈, in space group Cm, lies 13 meV per atom below the crystal."]}, "run_times": {"this_property": ["r²SCAN single point, 2 runs (13 atoms): 18 s (24 k-points) and 27 s (75 k-points) on 4 vCPUs (Intel Xeon).", "r²SCAN single point with band energies, 2 runs (13 atoms, 24 k-points): 7 s (bands at 55 k-points) and 8 s (bands at 36 k-points) on 16 vCPUs.", "r²SCAN+SOC single point with band energies (13 atoms, 24 k-points, with a search for the band edges over many further k-points): 23 s on 16 vCPUs (Intel Xeon).", "Together these used 13 vCPU-minutes."]}}